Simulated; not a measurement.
{"formula": "FeInF5", "space_group": "Immm", "property": "band gap and magnetic moments under pressure", "method": {"name": "r²SCAN+U (U = 2.5 eV on Fe), from cells of slightly less and more volume with the shape and atoms relaxed, at 0 K", "program": "dft", "known_error": "In our tests of r²SCAN on nine mostly stiff crystals without moments, the gap's dE/d ln V was on average 1.0 eV from the measured one and its dE/dP 7 meV per GPa, though a soft crystal's error per GPa can be many times that, and those tests say nothing of a magnet's slopes."}, "notes": ["The remaining notes are on the crystal's structure and ground state.", "In our tests on five chlorides and bromides, the gap in r²SCAN with a U was up to 1.5 eV too narrow. We have tested no fluoride, whose gap may be several eV too narrow.", "r²SCAN+U can choose the wrong magnetic order, or give one to a crystal that really has none."], "caution": "Some of these results are doubtful; see the notes after them.", "values": {"gap_slope_with_pressure_meV_per_GPa": null, "gap_slope_with_log_volume_eV": null, "least_direct_gap_slope_with_log_volume_eV": null, "log_moment_slope_with_log_volume": null, "hydrostatic_bulk_modulus_GPa": null}, "structure": {"cell": {"a": 4.01, "b": 6.6, "c": 7.988}, "sites": [["Fe", "2a", 0, 0, 0], ["In", "2c", 0.5, 0.5, 0], ["F", "2d", 0.5, 0, 0.5], ["F", "4h", 0, 0.3127, 0.5], ["F", "4i", 0, 0, 0.2383]], "relaxed_in": "r²SCAN+U (U = 2.5 eV on Fe)", "starting_structure": "a calculated one from the Alexandria database"}, "ground_state": {"method": "r²SCAN+U", "program": "dft", "energy_above_hull_meV_per_atom": 88, "band_gap_eV": 2.48, "magnetic_order": "antiferromagnetic"}, "notes_on_the_results": {"notes": ["Under pressure the cell has a strain that costs next to nothing, so no slope is given.", "Its elastic constants didn't settle whether the structure is mechanically stable, and these results are for it with its symmetry kept."]}, "run_times": {"this_property": ["r²SCAN+U relaxation in a fixed cell, 5 runs (14 atoms, 175 k-points, spin-polarised): from 14 s (2 steps) to 36 s (4 steps) on 16 vCPUs, summing to 1.9 min."]}}